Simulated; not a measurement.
{"material": "amorphous Hf₇₃Lu₁₆Al₁₁ oxynitride with 50% N", "nominal_atomic_percent": {"Al": 4.41, "Hf": 29.29, "Lu": 6.42, "N": 29.94, "O": 29.94}, "how_its_cells_were_made": "The learned potential PET-MAD-S 1.6 cooled 6 melts of about 98 atoms (starting temperature 4100 to 4400 K) at 91 to 98 K/ps, with its pressure corrected to DFT's, to 45% of their starting temperature, and then to 300 K in a few ps. VASP, in r²SCAN+rVV10 without spin, then relaxed each glass's atoms and volume at 0 K. Springs kept the hot anions from pairing. So fast a quench leaves more disorder than a real glass has, and the composition may really crystallise or unmix.", "cell": "Number 5 of 6. One cell's values scatter about the glass's.", "atoms_in_the_cell": {"Al": 5, "Hf": 28, "Lu": 6, "N": 29, "O": 29}, "structure": {"method": "A learned potential's quench, last relaxed in r²SCAN+rVV10 by our DFT code.", "cubic_cell_side_angstrom": 10.777, "positions_angstrom": {"Al": [[3.88, 5.01, 10.01], [8.82, 9.51, 3.27], [2.63, 7.48, 6.5], [9.64, 0.32, 7.71], [6.62, 3.81, 9.19]], "Hf": [[5.8, 6.93, 5.64], [7.93, 4.85, 6.38], [5.41, 5.97, 1.26], [9.03, 1.51, 5.12], [1.25, 1.72, 6.87], [0.24, 3.78, 3.64], [6.37, 9.17, 0.62], [6.73, 0.76, 9.24], [6.27, 0.36, 3.23], [8.65, 6.19, 1.66], [6.9, 9.79, 6.27], [1.03, 0.03, 9.59], [0.14, 1.1, 1.9], [3.79, 1.88, 9.15], [9.31, 8.88, 10.2], [9.58, 3.24, 9.49], [0.93, 10.04, 4.73], [0.95, 8.85, 1.59], [6.09, 3.9, 3.6], [4.0, 8.83, 3.69], [8.15, 2.98, 1.32], [3.54, 10.74, 1.05], [6.78, 6.84, 8.88], [4.14, 4.53, 7.02], [2.88, 3.12, 1.51], [3.48, 1.98, 4.4], [10.48, 6.82, 4.3], [3.69, 10.23, 6.53]], "Lu": [[3.4, 7.84, 9.65], [6.09, 1.95, 6.41], [9.79, 7.8, 7.27], [2.75, 5.83, 3.09], [0.73, 4.84, 6.94], [0.62, 5.44, 0.17]], "N": [[4.36, 4.28, 2.53], [10.54, 10.17, 2.99], [6.1, 5.63, 7.23], [2.34, 0.71, 5.44], [5.78, 5.21, 10.09], [10.34, 9.56, 8.58], [2.44, 3.4, 6.8], [5.31, 8.93, 5.25], [9.36, 4.63, 0.49], [7.43, 2.48, 10.24], [3.43, 6.28, 0.55], [6.82, 2.21, 2.75], [3.14, 3.39, 10.31], [5.0, 0.74, 4.91], [1.39, 4.44, 1.97], [5.02, 9.76, 2.1], [5.26, 2.93, 8.17], [2.51, 0.52, 8.17], [7.41, 7.94, 6.88], [4.88, 0.55, 10.32], [7.66, 9.97, 9.99], [7.06, 7.3, 0.92], [7.92, 0.84, 7.25], [8.21, 4.16, 8.22], [10.67, 1.59, 8.64], [2.28, 9.32, 0.02], [2.53, 8.8, 5.24], [7.9, 10.57, 4.54], [10.48, 0.42, 6.02]], "O": [[9.62, 2.25, 3.18], [9.63, 5.91, 6.08], [9.61, 5.22, 3.31], [10.39, 8.53, 5.33], [9.79, 2.01, 0.57], [3.77, 6.24, 5.8], [5.48, 0.01, 7.52], [6.85, 5.61, 4.6], [1.19, 7.37, 2.98], [8.77, 7.2, 9.16], [5.47, 8.15, 9.69], [0.29, 4.54, 9.04], [7.68, 9.99, 2.0], [2.35, 9.89, 2.74], [1.1, 6.93, 7.16], [10.38, 7.4, 0.68], [7.11, 4.81, 2.03], [3.36, 5.74, 8.49], [1.81, 1.22, 0.59], [10.56, 10.19, 0.46], [3.5, 8.5, 7.64], [4.59, 7.03, 3.18], [1.51, 2.14, 3.19], [9.02, 7.73, 3.14], [3.88, 1.5, 2.44], [7.61, 3.11, 5.37], [10.56, 3.13, 5.65], [4.82, 3.47, 5.26], [1.2, 5.31, 4.66]]}}, "density": {"method": "The volume that VASP's r²SCAN+rVV10 gave after the learned potential's quench.", "known_error": "It was 4% from the measured density (root mean square) in 45 oxide glasses and dense films.", "g_per_cm3": 9.36}, "thermal_conductivity": {"method": "Calculated by the harmonic theory of Allen and Feldman, in r²SCAN+rVV10 without spin, by our plane-wave PAW DFT code. That relaxed the cell's atoms again at its volume, to 0.003 eV/Å, and found its force constants by perturbation theory, at 500 eV and Γ. They were interpolated to 4×4×4 wavevectors, with the long-ranged forces of the Born charges. A mode's diffusivity sums its couplings to the others by the heat flux, and we gave that sum's delta function a Gaussian's standard deviation of 1.2 meV, which is four spacings of the lower half of the modes. The modes have Bose–Einstein statistics, and the structure is frozen at every temperature. Anharmonicity, the long free paths of sound waves, any electrons' heat and a film's interfaces are left out.", "known_error": "It usually reads low, and it failed its check on films. For about 55 bulk oxide glasses at room temperature, it gave a median 0.8 of the measured value, and 0.65 to 1.1 for eight in ten. About a quarter of those were measured as diffusivities, which we multiplied by our own heat capacities. For 19 oxide and nitride films the median was 0.8 too, but that range was 0.5 to 1.6, and it predicted the changes between one laboratory's films no better than assuming none. In–Zn and In–Ga–Zn oxides read 0.45 to 0.75, and no oxide of Hf or Zr could be checked. Other temperatures are nearly unchecked, and the cold values can be much lower still, as Si₃N₄'s was at 100 K.", "at_300_k_w_per_m_k": 0.76, "along_x_y_and_z_at_300_k_w_per_m_k": [0.715, 0.774, 0.791], "by_temperature_w_per_m_k": {"100 K": 0.397, "150 K": 0.527, "200 K": 0.629, "250 K": 0.705, "300 K": 0.76, "400 K": 0.83, "500 K": 0.87, "600 K": 0.894}}, "dielectric_response": {"method": "Perturbation theory in r²SCAN+rVV10 by our DFT code, on a shifted 2×2×2 mesh, with the ions' part from the harmonic modes at Γ. One soft mode can dominate that part in a cell.", "known_error": "These weren't themselves checked against measurements. In 356 oxide cells both constants were a median 2% above those of a method in VASP, whose static constant erred by about 25% against measured oxides. That one was 1.6 to 1.8 times too high for five of nine films with much La or Zr, and only 0.4 to 0.6 of the four highest measured constants, those of Nb₂O₅, SrTa₂O₆, LaLuO₃ and a bismuth borate.", "electronic_dielectric_constant": 5.6, "static_dielectric_constant": 23.4, "mean_born_charges_e": {"Al": 2.74, "Hf": 4.76, "Lu": 3.76, "N": -3.2, "O": -2.65}}, "run_times": ["r²SCAN+rVV10 relaxation, perturbation theory with a field and Allen–Feldman sums in our DFT code (97 atoms): 826 s on 16 vCPUs (AMD EPYC)."]}